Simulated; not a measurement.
{"formula": "HgCd2O3", "space_group": "R-3m", "property": "point defect", "of": {"defect": "Cd vacancy"}, "method": {"name": "HSE06 supercell at one k-point, with the atoms held where r²SCAN left them after a search in PBEsol, and corrected for its size", "program": "VASP 6.6.1, with our DFT code for the band gap and the permittivities, and pydefect 0.10.1 for the correction", "known_error": "This sort of defect wasn't checked systematically, but donors' levels deeper than 0.1 eV were 0.3 eV from measured ones on average, and anion vacancies' 0.5 eV; it binds localised holes less deeply than our study in r²SCAN, by up to 2 eV in the widest gaps."}, "notes": ["Charges from +4 to −2 were calculated, in a supercell of 54 atoms whose images lie 10.3 Å apart. There, at one mean-value k-point, away from Γ, VASP relaxed 41 defect structures with PBEsol, and then, with r²SCAN, the best at each charge that the defect held. A relaxation stops, often at its first step in the second functional, once it is predicted to gain under 4 meV more in the first or 8 meV in the second, and that gain is counted. One that runs out of steps may have up to 50 meV left. The size correction (after Kumagai and Oba) uses a static permittivity of 11.8 to 12.6 by axis.", "At a charge of 0 or above, the vacancy's holes can bond the anions around it in many ways. So further starting structures brought those anions together, or moved one towards the empty site. The most promising new structures, if any, were also relaxed in r²SCAN, and count where it finds them clearly lower. A still lower one isn't ruled out.", "Each charge's spin was chosen at a k-point that splits degenerate levels, and in PBEsol unless another came close there, so a higher one may be the true one. Only the nearest neighbours are listed, so longer bonds may be left out.", "The remaining notes are on the crystal's structure and ground state.", "The gap of an oxide of Zn, Cd, In or tetravalent Sn in r²SCAN is often half the real one."], "caution": "Some of these results are doubtful; see the notes after them.", "structure": {"cell": {"a": 3.42, "c": 26.827}, "sites": [["Hg", "3a", 0, 0, 0], ["Cd", "6c", 0, 0, 0.2161], ["O", "3b", 0, 0, 0.5], ["O", "6c", 0, 0, 0.0736]], "relaxed_in": "r²SCAN", "starting_structure": "a calculated one from the Alexandria database"}, "values": {"host_band_gap_eV": 1.31, "stable_charges": [2, 1, -2], "further_charges_may_be_stable": true, "transition_levels": [{"charges": "+2/+1", "above_valence_band_eV": 0.55, "below_conduction_band_eV": 0.76}, {"charges": "+1/-2", "above_valence_band_eV": 0.76, "below_conduction_band_eV": 0.56}]}, "ground_state": {"method": "r²SCAN", "program": "our DFT code", "energy_above_hull_meV_per_atom": 7, "magnetic_order": "none"}, "notes_on_the_results": {"notes": ["VASP then ran HSE06 on five of the defect's structures and on the perfect cell, with the atoms held. Those are the states that were stable in r²SCAN or might become so, and the hybrid hasn't tested any other charge. The valence-band top is the perfect cell's highest level, moved by r²SCAN's step from its k-point to the true top, and the gap of 1.3 eV is HSE06's by our DFT code. These values leave out spin–orbit coupling, which widens the ground state's gap by 0.03 eV.", "As the Fermi level rises through the gap, the defect's charge goes from +2 to +1, then −2. (+2/+1) lies 0.55 eV above the valence-band top and 0.76 eV below the conduction-band bottom. (+1/−2) lies 0.76 eV above the valence-band top and 0.56 eV below the conduction-band bottom. It takes more than one electron at once (negative U), and there the charge 0 lies 0.41 eV higher and −1 lies 0.09 eV higher.", "Counting from the valence-band top, the study from r²SCAN's energies, in the same gap, has (+2/−1) at 0.57 eV; (−1/−2) at 0.73 eV. That study's energy at a charge of −1 isn't plain r²SCAN's, whose self-interaction tends to spread a carrier. The trapped hole's energy is taken from its orbital, as calculated in the same structure without that carrier.", "At a charge of −2, its 6 nearest O (at first 2.30 to 2.38 Å away) move about 0.15 Å outwards. At a charge of +1, with one unpaired electron and 95% of the atoms' spin on two O, one O atom nearby moves 1.1 Å towards the site, and then has 1 O at 1.36 Å, while one other O atom moves 1.1 Å towards the site. At a charge of +2, with two unpaired electrons and 91% of the atoms' spin on two O, one O atom nearby moves 1.3 Å towards the site, and then has 1 O at 1.25 Å, while one other O atom moves 1.3 Å towards the site.", "At a charge of +2, HSE06 leaves a force of 2.3 eV/Å, net of any in the perfect cell, on an atom, so that state might gain up to some tenths of an eV by relaxing. With self-interaction taken out, the study in r²SCAN traps a hole 0.73 eV from the valence-band top, at a charge of −1. Methods can differ by half an eV or more on such a carrier, even on one structure.", "The study in r²SCAN has these doubts, which the hybrid hasn't tested. With the Fermi level at the valence-band top, Hg on Cd's site and a distant vacancy of Hg together cost 2.2 eV less, so there this vacancy may turn into such a pair."]}, "run_times": {"this_property": ["Our DFT code, r²SCAN single point (6 atoms, 98 k-points): 15 s on 4 vCPUs (Intel Xeon).", "Our DFT code, HSE06 single point with band energies, 2 runs (6 atoms, 169 k-points): 24 s (bands at 1 k-point) and 40 s (bands at 3 k-points) on 16 vCPUs (AMD EPYC).", "Our DFT code, r²SCAN single point with band energies (6 atoms, 432 k-points, bands at 4 k-points): 6 s on 4 vCPUs (AMD EPYC).", "Our DFT code, r²SCAN DFPT Γ-point phonons, permittivity and Born charges with their ground state (6 atoms, 512 k-points, 1,352-point k-mesh for the density and further k-points of its own for the field's response): 15 min on 4 vCPUs (Intel Xeon Platinum 8488C).", "pydefect, finite-size charge corrections, 52 runs: 2 to 3 s each on 4 vCPUs, summing to 1.8 min.", "Its runs, timed or not, include those on the perfect crystal, and the semilocal search for the defect's structures."]}}